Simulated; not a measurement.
{"series": "Crystals in P4_2/mnm with 8 Ni, 4 P and 2 X in the primitive cell: Hall coefficients", "what_changes": "the element X, and at times its site or the structure's type", "about": "These values are gathered from the members' own records, and the series may have further members that aren't given here. A pair of members is compared in the methods that have both. The methods disagree on it if two put it in opposite orders, each by more than any stated margin, and it's otherwise too close to tell if one is within that margin. Signs are counted likewise. A percentage is null where the mean size is within the margin. Agreement between methods doesn't show that they're right.", "quantities": [{"quantity": "the mean weak-field Hall coefficient at 295 K, for equal mean free paths, in 1e-10 m³/C", "methods_and_checks": ["Plane-wave PAW DFT, on perfect crystals at zero pressure, some of which may really be disordered, or stable only at another pressure or temperature. The main method is r²SCAN. Every method takes the main one's 0 K lattice. The transport is semiclassical, and the scattering isn't calculated: all states are assumed to have equal paths. The mean is a third of the Hall tensor's trace, and is negative for electrons. Our Hall coefficients missed their lab check, which was fixed beforehand for equal paths. In 15 nonmagnetic compounds at room temperature, two of them silicides and none an aluminide, the main method's differed from the measured ones by a median 59%, with one sign wrong, and 5 of 14 elements' signs were wrong too. For equal times the compounds' differed by 57%, with no sign wrong. With the phonons' own scattering they differed by 39%, with no sign wrong, in the 14 that gave a value. Most of the measurements are of films or were read off figures, and three doubtful ones were left out. Other studies of three of our worst misses, which we looked for only afterwards, differ from those used by up to tenfold and lie nearer to ours, so these figures may overstate our errors up to twofold."], "members": [{"member": "YNi4P2 (P4_2/mnm)", "note": "In HSE06 the program warned of a possible lower state, with a gap or unpaired spins, though true metals can get that warning too. None was searched for.", "r²SCAN": 2.66, "PBEsol": 2.95, "LAK": 2.47, "HSE06": 4.62, "r²SCAN with spin–orbit coupling": 2.92}, {"member": "ZrNi4P2 (P4_2/mnm)", "note": "In HSE06 the program warned of a possible lower state, with a gap or unpaired spins, though true metals can get that warning too. None was searched for.", "r²SCAN": 0.603, "PBEsol": 0.514, "LAK": 0.661, "HSE06": 1.38, "r²SCAN with spin–orbit coupling": 0.591}, {"member": "LuNi4P2 (P4_2/mnm)", "note": "In HSE06 the program warned of a possible lower state, with a gap or unpaired spins, though true metals can get that warning too. None was searched for.", "r²SCAN": 2.17, "PBEsol": 2.43, "LAK": 2.15, "HSE06": 4.85, "r²SCAN with spin–orbit coupling": 2.61}, {"member": "HfNi4P2 (P4_2/mnm)", "note": "In HSE06 the program warned of a possible lower state, with a gap or unpaired spins, though true metals can get that warning too. None was searched for.", "r²SCAN": 0.785, "PBEsol": 0.627, "LAK": 0.798, "HSE06": 1.31, "r²SCAN with spin–orbit coupling": 0.676}], "agreement": {"margin": 0.05, "all methods": {"on_each_member's_sign": {"agree": 4, "disagree": 0}, "on_each_pair's_order": {"agree": 4, "disagree": 2}}, "PBEsol against r²SCAN": {"on_each_member's_sign": {"agree": 4, "disagree": 0}, "on_each_pair's_order": {"agree": 6, "disagree": 0}, "mean_difference": 0.0758, "mean_absolute_difference_as_percent_of_the_mean_size": 12.8, "mean_absolute_difference_in_changes_between_members_as_percent_of_their_mean_size": 22.4}, "LAK against r²SCAN": {"on_each_member's_sign": {"agree": 4, "disagree": 0}, "on_each_pair's_order": {"agree": 6, "disagree": 0}, "mean_difference": -0.0347, "mean_absolute_difference_as_percent_of_the_mean_size": 4.5, "mean_absolute_difference_in_changes_between_members_as_percent_of_their_mean_size": 10.3}, "HSE06 against r²SCAN": {"on_each_member's_sign": {"agree": 4, "disagree": 0}, "on_each_pair's_order": {"agree": 4, "disagree": 2}, "mean_difference": 1.49, "mean_absolute_difference_as_percent_of_the_mean_size": 95.6, "mean_absolute_difference_in_changes_between_members_as_percent_of_their_mean_size": 101.2}, "r²SCAN with spin–orbit coupling against r²SCAN": {"on_each_member's_sign": {"agree": 4, "disagree": 0}, "on_each_pair's_order": {"agree": 6, "disagree": 0}, "mean_difference": 0.145, "mean_absolute_difference_as_percent_of_the_mean_size": 13.2, "mean_absolute_difference_in_changes_between_members_as_percent_of_their_mean_size": 25.4}}}, {"quantity": "the mean weak-field Hall coefficient at 295 K, for equal relaxation times, in 1e-10 m³/C", "methods_and_checks": ["Plane-wave PAW DFT, on perfect crystals at zero pressure, some of which may really be disordered, or stable only at another pressure or temperature. The main method is r²SCAN. Every method takes the main one's 0 K lattice. The transport is semiclassical, and the scattering isn't calculated: all states are assumed to have equal times. The mean is a third of the Hall tensor's trace, and is negative for electrons. Our Hall coefficients missed their lab check, which was fixed beforehand for equal paths. In 15 nonmagnetic compounds at room temperature, two of them silicides and none an aluminide, the main method's differed from the measured ones by a median 59%, with one sign wrong, and 5 of 14 elements' signs were wrong too. For equal times the compounds' differed by 57%, with no sign wrong. With the phonons' own scattering they differed by 39%, with no sign wrong, in the 14 that gave a value. Most of the measurements are of films or were read off figures, and three doubtful ones were left out. Other studies of three of our worst misses, which we looked for only afterwards, differ from those used by up to tenfold and lie nearer to ours, so these figures may overstate our errors up to twofold."], "members": [{"member": "YNi4P2 (P4_2/mnm)", "note": "In HSE06 the program warned of a possible lower state, with a gap or unpaired spins, though true metals can get that warning too. None was searched for.", "r²SCAN": 4.92, "PBEsol": 5.23, "LAK": 4.64, "HSE06": 4.93, "r²SCAN with spin–orbit coupling": 5.38}, {"member": "ZrNi4P2 (P4_2/mnm)", "note": "In HSE06 the program warned of a possible lower state, with a gap or unpaired spins, though true metals can get that warning too. None was searched for.", "r²SCAN": 1.52, "PBEsol": 1.49, "LAK": 1.42, "HSE06": 1.78, "r²SCAN with spin–orbit coupling": 1.66}, {"member": "LuNi4P2 (P4_2/mnm)", "note": "In HSE06 the program warned of a possible lower state, with a gap or unpaired spins, though true metals can get that warning too. None was searched for.", "r²SCAN": 5.41, "PBEsol": 5.55, "LAK": 5.34, "HSE06": 5.68, "r²SCAN with spin–orbit coupling": 6.07}, {"member": "HfNi4P2 (P4_2/mnm)", "note": "In HSE06 the program warned of a possible lower state, with a gap or unpaired spins, though true metals can get that warning too. None was searched for.", "r²SCAN": 1.72, "PBEsol": 1.66, "LAK": 1.64, "HSE06": 1.83, "r²SCAN with spin–orbit coupling": 1.8}], "agreement": {"margin": 0.05, "all methods": {"on_each_member's_sign": {"agree": 4, "disagree": 0}, "on_each_pair's_order": {"agree": 5, "disagree": 0, "too_close_to_tell": 1}}, "PBEsol against r²SCAN": {"on_each_member's_sign": {"agree": 4, "disagree": 0}, "on_each_pair's_order": {"agree": 6, "disagree": 0}, "mean_difference": 0.09, "mean_absolute_difference_as_percent_of_the_mean_size": 4.0, "mean_absolute_difference_in_changes_between_members_as_percent_of_their_mean_size": 8.6}, "LAK against r²SCAN": {"on_each_member's_sign": {"agree": 4, "disagree": 0}, "on_each_pair's_order": {"agree": 6, "disagree": 0}, "mean_difference": -0.133, "mean_absolute_difference_as_percent_of_the_mean_size": 3.9, "mean_absolute_difference_in_changes_between_members_as_percent_of_their_mean_size": 4.4}, "HSE06 against r²SCAN": {"on_each_member's_sign": {"agree": 4, "disagree": 0}, "on_each_pair's_order": {"agree": 5, "disagree": 0, "too_close_to_tell": 1}, "mean_difference": 0.162, "mean_absolute_difference_as_percent_of_the_mean_size": 4.8, "mean_absolute_difference_in_changes_between_members_as_percent_of_their_mean_size": 6.3}, "r²SCAN with spin–orbit coupling against r²SCAN": {"on_each_member's_sign": {"agree": 4, "disagree": 0}, "on_each_pair's_order": {"agree": 6, "disagree": 0}, "mean_difference": 0.335, "mean_absolute_difference_as_percent_of_the_mean_size": 9.9, "mean_absolute_difference_in_changes_between_members_as_percent_of_their_mean_size": 13.9}}}, {"quantity": "the transverse magnetoresistance at 295 K, in 10 T and for a path of 10 nm, in %", "methods_and_checks": ["Plane-wave PAW DFT, on perfect crystals at zero pressure, some of which may really be disordered, or stable only at another pressure or temperature. The main method is r²SCAN. Every method takes the main one's 0 K lattice. The transport is semiclassical, and the scattering isn't calculated: all states are assumed to have equal paths. It's a mean over three axes at right angles, and has no lab check."], "members": [{"member": "YNi4P2 (P4_2/mnm)", "note": "In HSE06 the program warned of a possible lower state, with a gap or unpaired spins, though true metals can get that warning too. None was searched for.", "r²SCAN": 3.4, "PBEsol": 3.6, "LAK": 3.5, "HSE06": 2.8, "r²SCAN with spin–orbit coupling": 4.1}, {"member": "ZrNi4P2 (P4_2/mnm)", "note": "In HSE06 the program warned of a possible lower state, with a gap or unpaired spins, though true metals can get that warning too. None was searched for.", "r²SCAN": 1.8, "PBEsol": 1.8, "LAK": 1.8, "HSE06": 1.9, "r²SCAN with spin–orbit coupling": 2.5}, {"member": "LuNi4P2 (P4_2/mnm)", "note": "In HSE06 the program warned of a possible lower state, with a gap or unpaired spins, though true metals can get that warning too. None was searched for.", "r²SCAN": 3.5, "PBEsol": 3.3, "LAK": 3.4, "HSE06": 2.7, "r²SCAN with spin–orbit coupling": 3.8}, {"member": "HfNi4P2 (P4_2/mnm)", "note": "In HSE06 the program warned of a possible lower state, with a gap or unpaired spins, though true metals can get that warning too. None was searched for.", "r²SCAN": 1.7, "PBEsol": 1.8, "LAK": 1.8, "HSE06": 2.0, "r²SCAN with spin–orbit coupling": 2.5}], "agreement": {"margin": 0.01, "all methods": {"on_each_member's_sign": {"agree": 4, "disagree": 0}, "on_each_pair's_order": {"agree": 4, "disagree": 2}}, "PBEsol against r²SCAN": {"on_each_member's_sign": {"agree": 4, "disagree": 0}, "on_each_pair's_order": {"agree": 4, "disagree": 1, "too_close_to_tell": 1}, "mean_difference": 0.025, "mean_absolute_difference_as_percent_of_the_mean_size": 4.8, "mean_absolute_difference_in_changes_between_members_as_percent_of_their_mean_size": 18.6}, "LAK against r²SCAN": {"on_each_member's_sign": {"agree": 4, "disagree": 0}, "on_each_pair's_order": {"agree": 4, "disagree": 1, "too_close_to_tell": 1}, "mean_difference": 0.025, "mean_absolute_difference_as_percent_of_the_mean_size": 2.9, "mean_absolute_difference_in_changes_between_members_as_percent_of_their_mean_size": 10.0}, "HSE06 against r²SCAN": {"on_each_member's_sign": {"agree": 4, "disagree": 0}, "on_each_pair's_order": {"agree": 4, "disagree": 2}, "mean_difference": -0.25, "mean_absolute_difference_as_percent_of_the_mean_size": 17.3, "mean_absolute_difference_in_changes_between_members_as_percent_of_their_mean_size": 57.1}, "r²SCAN with spin–orbit coupling against r²SCAN": {"on_each_member's_sign": {"agree": 4, "disagree": 0}, "on_each_pair's_order": {"agree": 4, "disagree": 1, "too_close_to_tell": 1}, "mean_difference": 0.625, "mean_absolute_difference_as_percent_of_the_mean_size": 24.0, "mean_absolute_difference_in_changes_between_members_as_percent_of_their_mean_size": 21.4}}}]}